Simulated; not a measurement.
{"subject": "Segregation of Cu in place of Si to the (101) twin boundary of NiSi (MnP type)", "series": ["Guests in place of Si at the (101) twin boundary of NiSi (MnP type), in which the guest changes", "Cu in place of Si at the grain boundaries of NiSi (MnP type), in which the boundary changes"], "method": "Plane-wave PAW r²SCAN, at a cutoff of 480 eV, with no spin–orbit coupling, zero-point energy or entropy. The periodic cell has 224 sites and one guest for every 1.01 nm² of the boundary, 10.1 Å from its images. Its size is fixed, and its second boundary, whose atoms are held, is 13.3 Å away. The learned potential PET-MAD proposed forms at the boundary from 50 starts. r²SCAN relaxed 8 of those forms, mostly the likeliest to be lowest. The perfect crystal, in a cell of 96 sites, was searched likewise. Throughout, the perfect crystal included, the guest replaces one Si atom. It may prefer another sort of site, which isn't compared here. The boundary has more symmetry than the whole cell, so some of the forms that were relaxed may be near copies. Only the lowest of any that match is listed. A guest beside a vacancy wasn't tried, and a large one may lie lower there. Relaxations ran to 0.015 eV/Å, looser than the program's default, on 4 k-points with a Gaussian smearing of 0.25 eV. Each energy is a single point on 21 k-points, at a smearing of 0.15 eV, with a search for lower electronic states, extrapolated to no smearing. In those the program solves a few k-points and interpolates to the rest, which isn't its default, and the search's trials take a coarser mesh. The other cells' meshes are about as dense. The other methods are such single points on r²SCAN's lowest structures, scaled to their own volume of NiSi: PBEsol (360 eV, lengths × 0.9978) and RPBE (360 eV, lengths × 1.0162). Neighbours are an element's atoms up to 1.25 times as far as its nearest. A segregation energy is a form's energy less that of the guest's lowest form in the perfect crystal, so a negative one means that the boundary binds it. Whether the guest would dissolve or precipitate isn't tested.", "known_errors": "In our tests on 6 cases in conducting compounds, twice the area moved the lowest segregation energy by 0.03 eV on average (3% of the mean size, and at most 0.05 eV), and the change in the work of separation by 0.02 eV on average (2% of the mean size, and at most 0.03 eV). Harder searches on other potentials found a form over 0.05 eV lower, in the bulk or at the boundary, in 1 of 20 random cases, and on the faces in 1 of 20. The wider cells were of NiAl, RuAl and TiN, the searches were in those, ZrN and TaN, and neither had a silicide or an antisite.", "lab_check": "Too few measurements could be compared to pass or fail our segregation energies in conducting compounds. Against the only one, a loosely measured free energy in NiAl, r²SCAN bound the guest too strongly, by 438% of the measured size.", "clean_boundary": {"method": "r²SCAN", "crystal": "MnP type", "disorientation_deg": 85.01, "energy_J_m2": 0.573, "excess_volume_A": 0.15, "work_of_separation_J_m2": 3.5, "roomiest_hole_radius_A": 2.06, "roomiest_hole_radius_in_the_bulk_A": 1.93, "repeat_in_coincidence_cells": 2, "found_by": "A search of 978 trials on interatomic potentials, ranked by the learned PET-MAD, varied the grains' slide, the boundary's number of atoms and its repeat, at the crystal's composition. r²SCAN relaxed the lowest candidates, and this is the lowest of those that ended soundly, or the simplest that ties with it."}, "in_the_perfect_crystal": [{"form": "in place of Si", "r²SCAN": {"site_without_the_guest": {"neighbours": "6 Ni at a mean 2.34 Å and 4 Si at a mean 2.91 Å", "Voronoi_volume_A3": 12.3}, "guest_to_neighbours_A": {"Ni": [2.4, 2.42, 2.42, 2.48, 2.48, 2.48], "Si": [2.53, 2.53, 3.03, 3.06]}, "guest_Voronoi_volume_A3": 13.0, "largest_move_of_the_host_A": 0.16, "guest_Bader_charge_e": 0.05}}], "at_the_boundary": [{"form": "in place of Si, 3.2 Å from the plane", "r²SCAN": {"site_without_the_guest": {"neighbours": "6 Ni at a mean 2.37 Å and 4 Si at a mean 2.83 Å", "Voronoi_volume_A3": 12.6}, "guest_to_neighbours_A": {"Ni": [2.47, 2.48, 2.48, 2.5, 2.5, 2.56], "Si": [2.52, 2.52, 2.68, 3.01]}, "guest_Voronoi_volume_A3": 13.2, "largest_move_of_the_host_A": 0.22, "guest_Bader_charge_e": 0.05, "segregation_energy_eV": -0.11}}, {"form": "in place of Si, 0.2 Å from the plane (the roomiest site)", "r²SCAN": {"site_without_the_guest": {"neighbours": "5 Ni at a mean 2.33 Å and 5 Si at a mean 2.96 Å", "Voronoi_volume_A3": 13.5}, "guest_to_neighbours_A": {"Ni": [2.38, 2.38, 2.48, 2.54, 2.54, 2.79], "Si": [2.59, 2.59, 2.93, 2.93, 3.15]}, "guest_Voronoi_volume_A3": 14.2, "largest_move_of_the_host_A": 0.22, "guest_Bader_charge_e": 0.12, "segregation_energy_eV": 0.09}}, {"form": "in place of Si, 1.8 Å from the plane", "r²SCAN": {"site_without_the_guest": {"neighbours": "5 Ni at a mean 2.34 Å and 5 Si at a mean 2.83 Å", "Voronoi_volume_A3": 13.4}, "guest_to_neighbours_A": {"Ni": [2.42, 2.43, 2.44, 2.46, 2.49], "Si": [2.49, 2.53, 2.64, 2.96]}, "guest_Voronoi_volume_A3": 13.7, "largest_move_of_the_host_A": 0.2, "guest_Bader_charge_e": 0.09, "segregation_energy_eV": 0.12}}, {"form": "in place of Si, 2.6 Å from the plane", "r²SCAN": {"site_without_the_guest": {"neighbours": "6 Ni at a mean 2.32 Å and 5 Si at a mean 2.94 Å", "Voronoi_volume_A3": 12.1}, "guest_to_neighbours_A": {"Ni": [2.4, 2.41, 2.41, 2.45, 2.46, 2.46], "Si": [2.5, 2.51, 3.0, 3.03, 3.08]}, "guest_Voronoi_volume_A3": 12.7, "largest_move_of_the_host_A": 0.19, "guest_Bader_charge_e": 0.05, "segregation_energy_eV": 0.35}}, {"form": "in place of Si, 3.3 Å from the plane (the tightest site)", "r²SCAN": {"site_without_the_guest": {"neighbours": "6 Ni at a mean 2.31 Å and 6 Si at a mean 3.03 Å", "Voronoi_volume_A3": 12.0}, "guest_to_neighbours_A": {"Ni": [2.35, 2.37, 2.37, 2.45, 2.46, 2.46], "Si": [2.52, 2.52, 3.04, 3.07]}, "guest_Voronoi_volume_A3": 12.7, "largest_move_of_the_host_A": 0.18, "guest_Bader_charge_e": 0.0, "segregation_energy_eV": 0.52}}], "lowest_form": {"segregation_energy_eV": {"r²SCAN": -0.11, "PBEsol": -0.1, "RPBE": -0.12}, "agreement": "The methods agree on the sign. In r²SCAN, PBEsol and RPBE the boundary binds the guest. They span 0.02 eV, or 17% of the largest."}, "cohesion": {"method": "The cell is parted at the weakest cut that was found for the clean boundary (others may be as weak) by 13 Å of vacuum, with a dipole correction, and relaxed. The change in the work of separation is the guest's energy on the faces less that in its lowest form at the boundary (Rice and Wang's measure), so a positive one strengthens it and a negative one embrittles it. This is ideal brittle parting, with no plasticity, and it matters only as far as the guest gathers there. r²SCAN relaxed 3 of the potential's forms on the faces.", "lab_check": "Too few measurements could be compared to pass or fail our changes to cohesion in conducting compounds. r²SCAN had the right sign for 0 of 2 guests that mechanical tests find to strengthen NiAl's boundaries, or for 2 of 2 with the guest left where the cut finds it. No other compound was checked.", "doubts": ["Some of these results are doubtful; see the notes after them."], "with_the_guest_in_its_lowest_form_on_or_just_under_either_face": {"form": "in place of Si, 3.4 Å beneath the outermost plane of a face that ends in Ni and Si", "r²SCAN": {"site_without_the_guest": {"neighbours": "6 Ni at a mean 2.41 Å and 6 Si at a mean 2.98 Å", "Voronoi_volume_A3": 13.1}, "guest_to_neighbours_A": {"Si": [2.52, 2.52, 2.61, 3.11], "Ni": [2.53, 2.53, 2.56, 2.57, 2.58, 2.58]}, "guest_Voronoi_volume_A3": 13.7, "largest_move_of_the_host_A": 0.25, "guest_Bader_charge_e": 0.06, "change_in_work_function_eV": 0.02, "segregation_energy_eV": -0.42}, "change_in_work_of_separation_eV_per_guest": {"r²SCAN": -0.31, "PBEsol": -0.27, "RPBE": -0.3}, "at_this_coverage": {"r²SCAN": {"J_m2": -0.05, "percent_of_the_clean_work": -1.4}}, "agreement": "The methods agree on the sign. In r²SCAN, PBEsol and RPBE it lowers the work of separation of the boundary. They span 0.04 eV, or 13% of the largest."}, "with_the_guest_left_where_that_cut_finds_it": "the same form", "notes_on_the_results": {"doubts": ["So its faces are metastable, and the value of a guest that disturbs them is unsure by up to about 1.3 eV."]}}, "structure": {"about": "The lowest form at the boundary, relaxed in r²SCAN, in Å, from the guest outwards. The boundary is normal to z.", "cell": [[6.689, 7.559, 0.0], [-6.689, 7.559, 0.0], [0.0, 0.0, 26.658]], "atoms": "Cu 0.00 0.00 0.00; Ni 0.00 -0.07 -2.47; Ni 1.76 1.47 -0.94; Ni -1.76 1.47 -0.94; Ni 1.96 0.19 1.53; Ni -1.97 0.19 1.53; Si -1.60 -1.88 0.50; Si 1.60 -1.88 0.50; Ni 0.00 -2.32 -1.08; Si 0.00 -0.08 2.68; Si 0.00 2.90 -0.79; Si 1.70 2.47 1.25; Si -1.70 2.47 1.25; Si -3.32 -0.10 -0.21; Si 3.33 -0.10 -0.21; Si 1.65 -1.64 -2.57; Si -1.66 -1.65 -2.59; Ni 0.00 -3.49 1.18; Ni 1.38 -2.07 2.76; Ni -1.38 -2.07 2.76; Si 1.67 1.44 -3.19; Si -1.67 1.44 -3.20; Ni -1.40 1.73 3.45; Ni 1.40 1.73 3.45; Ni 3.35 -0.07 -2.45; Ni -3.35 -0.07 -2.45; Ni -3.32 -2.30 -1.03; Ni 3.33 -2.29 -1.03; Ni 0.00 4.02 1.18; Si 3.38 -0.94 2.91; Si -3.38 -0.94 2.91; Si -3.37 3.03 -0.73; Si 3.37 3.03 -0.73; Si 0.00 -4.56 -0.80; Ni 1.67 3.65 -2.37; Ni -1.68 3.65 -2.37; Si 0.00 -1.09 -4.54; Ni 1.69 -3.91 -2.38; Ni -1.69 -3.92 -2.38; Ni 0.01 1.17 -4.78; Ni -3.30 -3.44 1.33; Ni 3.30 -3.44 1.33; Si 0.00 3.61 3.40; Ni 0.00 0.24 4.96; Ni 4.87 0.15 1.40; Ni -4.87 0.15 1.40; Si 0.00 3.37 -3.93; Si 0.00 -3.93 3.39; Ni -5.03 1.43 -0.93; Ni 5.03 1.43 -0.93; Ni 0.00 5.26 -1.04; Si 1.68 -1.32 4.92; Si -1.68 -1.31 4.92; Si 1.66 -5.08 1.27; Si -1.67 -5.08 1.27; Si -3.35 2.92 3.29; Si 3.35 2.92 3.29; Ni 1.67 -2.69 -4.69; Ni -1.67 -2.69 -4.73; Si 0.00 -4.18 -3.93; Si -3.34 -1.10 -4.55; Si 3.34 -1.10 -4.55; Si 1.67 5.54 0.51; Si -1.67 5.54 0.51; Si -5.02 -1.65 -2.57; Si 5.02 -1.66 -2.59; Ni 3.34 0.29 4.87; Ni -3.35 0.29 4.87; Ni 3.34 1.16 -4.78; Ni -3.35 1.16 -4.78; Si -5.02 1.45 -3.20; Si 5.02 1.44 -3.20; Si -3.34 3.36 -3.94; Si 3.34 3.36 -3.94; Si -1.67 1.76 5.68; Si 1.67 1.76 5.68; Ni 1.37 5.46 2.75; Ni -1.37 5.46 2.75; Ni -1.80 -3.63 4.79; Ni 1.81 -3.63 4.79; Ni -1.67 -0.48 -6.10; Ni 1.67 -0.45 -6.10; Ni -1.81 3.93 4.79; Ni 1.81 3.93 4.80; Si -1.67 1.81 -6.35; Si 1.67 1.81 -6.41; Ni 1.39 -5.86 3.44; Ni -1.39 -5.86 3.44; Ni 1.67 4.88 -4.69; Ni -1.67 4.88 -4.73; Si 0.00 -0.78 6.96; Ni -0.01 3.37 -6.21; Si 5.02 -1.31 4.92; Si -5.02 -1.31 4.92; Si 0.00 3.70 6.28; Si 0.00 -3.86 6.28; Ni 0.00 1.49 7.23; Si 0.00 7.48 -0.08; Ni -0.01 -4.19 -6.21; Si 1.67 -2.65 -6.92; Ni 1.66 -2.35 7.12; Ni -1.66 -2.35 7.12; Si 0.00 -0.75 -7.65; Si -1.67 -2.69 -7.04; Si -3.34 -0.79 6.92; Si 3.34 -0.79 6.92; Si 5.02 1.77 5.67; Si -5.02 1.76 5.67; Ni -3.34 3.37 -6.21; Ni 3.35 3.37 -6.21; Ni 0.00 7.49 -2.40; Si 0.00 6.47 -4.53; Ni 5.02 -0.48 -6.09; Ni -5.02 -0.45 -6.10; Si 0.00 7.41 2.77; Ni 0.01 -6.39 -4.77; Ni -3.34 1.46 7.23; Ni 3.35 1.46 7.23; Si -3.35 3.67 6.41; Si 3.35 3.67 6.41; Si 5.02 1.81 -6.35; Si -5.02 1.81 -6.40; Si -3.34 -0.75 -7.65; Si 3.35 -0.75 -7.65; Ni -1.67 0.76 -8.33; Si 1.67 4.91 -6.92; Ni 1.67 0.72 -8.46; Ni 1.67 -0.14 8.55; Ni -1.67 -0.14 8.55; Si -1.67 4.87 -7.04; Si 0.01 2.33 -8.41; Ni 0.00 -7.31 5.00; Ni 1.67 5.20 7.12; Ni -1.67 5.20 7.12; Ni 0.13 -2.92 -8.54; Si 1.67 2.13 8.77; Si -1.67 2.12 8.79; Si 3.34 2.32 -8.41; Si -3.35 2.32 -8.41; Ni 0.00 3.71 8.59; Ni 0.00 -3.85 8.59; Ni 0.00 -6.06 7.23; Ni 3.22 -2.92 -8.54; Ni -3.47 -2.92 -8.54; Ni 0.13 4.64 -8.54; Si 0.00 6.77 6.98; Ni 5.02 0.76 -8.33; Si 1.67 -2.34 9.39; Si -1.67 -2.35 9.39; Ni -5.02 0.72 -8.46; Si 0.01 -5.23 -8.41; Ni -5.01 -0.14 8.55; Ni 5.01 -0.14 8.55; Ni -0.26 -0.67 -9.89; Ni 3.35 3.71 8.64; Ni -3.35 3.71 8.64; Si 0.00 -0.42 10.12; Si 0.00 6.81 -7.65; Si 1.67 -1.92 -10.03; Ni -3.08 -0.67 -9.89; Si -1.67 -2.59 -9.94; Si 1.67 -5.43 8.77; Si -1.67 -5.44 8.79; Ni 3.61 -0.67 -9.89; Si -3.34 -0.42 10.12; Si 3.34 -0.42 10.12; Si -1.67 1.19 -10.54; Si 1.67 1.85 -10.44; Si 1.67 5.22 9.39; Si -1.67 5.21 9.39; Ni -0.26 3.11 -10.58; Si 0.00 2.68 10.73; Ni 1.67 1.09 10.88; Ni -1.67 1.09 10.92; Si -1.67 4.97 -9.94; Ni 0.01 -2.62 10.96; Ni -3.08 3.11 -10.58; Ni -0.26 -4.45 -10.58; Si -3.34 2.67 10.74; Si 3.35 2.67 10.74; Ni 3.61 3.11 -10.58; Si 1.67 5.63 -10.03; Si 5.02 1.19 -10.54; Si -5.02 1.85 -10.44; Ni 3.34 -2.62 10.96; Ni -3.35 -2.62 10.96; Si 0.00 -4.88 10.73; Ni 0.13 0.86 -11.94; Ni 0.01 4.94 10.96; Ni -5.02 1.09 10.88; Ni -0.26 6.89 -9.89; Ni 5.02 1.09 10.92; Si 0.01 -1.45 -12.06; Si 0.00 7.14 10.12; Ni 3.22 0.86 -11.94; Ni -0.01 -0.41 12.39; Ni -3.47 0.86 -11.94; Ni 1.67 -3.06 -12.01; Si 3.34 -1.45 -12.06; Si -3.35 -1.45 -12.06; Ni -1.67 -3.02 -12.14; Si -1.67 -1.97 12.54; Ni -1.67 3.30 12.28; Ni 1.67 3.33 12.29; Ni -3.34 -0.41 12.39; Ni 3.35 -0.41 12.39; Si 1.67 -1.97 12.59; Ni 1.67 4.50 -12.01; Ni -1.67 4.54 -12.14; Ni 1.67 -4.23 12.29; Ni -1.67 -4.26 12.28; Si 0.00 3.03 -12.82; Si 1.67 1.13 13.11; Si -1.67 1.09 13.23; Si 0.01 6.11 -12.06; Si -3.34 3.03 -12.82; Si 3.35 3.03 -12.82; Si 0.00 -4.53 -12.82; Ni 0.13 -6.70 -11.94; Si -1.67 5.58 12.54; Si 1.67 5.59 12.59; Si -5.02 1.13 13.11; Si 5.02 1.09 13.23; Ni -0.01 7.15 12.39"}, "run_times": ["relaxations with the learned potential PET-MAD, which propose the guest's sites, 3 runs (96 to 224 atoms): 59 to 471 s each on 16 vCPUs (AMD EPYC, Intel Xeon).", "r²SCAN relaxation, 2 runs (96 atoms): 98 to 134 s each on 8 vCPUs (AMD EPYC).", "r²SCAN single point, with a search for lower electronic states, in the DFT code, 2 runs (96 atoms): 336 to 435 s each on 8 vCPUs (AMD EPYC).", "PBEsol stresses of the perfect crystal, for its lattice, in the DFT code (8 atoms): 54 s on 16 vCPUs (AMD EPYC).", "PBEsol single point, with a search for lower electronic states, in the DFT code, 2 runs (96 atoms): 165 to 261 s each on 8 vCPUs (AMD EPYC).", "RPBE stresses of the perfect crystal, for its lattice, in the DFT code (8 atoms): 49 s on 16 vCPUs (AMD EPYC).", "RPBE single point, with a search for lower electronic states, in the DFT code, 2 runs (96 atoms): 156 to 280 s each on 8 vCPUs (AMD EPYC).", "r²SCAN relaxation (224 atoms): 14 s on one H200.", "r²SCAN relaxation, 9 runs (224 atoms): 178 to 1,191 s each on 16 vCPUs (AMD EPYC, Intel Xeon).", "r²SCAN single point, with a search for lower electronic states, in the DFT code, 2 runs (224 atoms): 51 to 81 s each on one H200.", "r²SCAN single point, with a search for lower electronic states, in the DFT code, 9 runs (224 atoms): 55 to 86 s each on one H100.", "PBEsol single point, with a search for lower electronic states, in the DFT code, 4 runs (224 atoms): 30 to 46 s each on one H100.", "RPBE single point, with a search for lower electronic states, in the DFT code, 2 runs (224 atoms): 31 to 42 s each on one H100.", "RPBE single point, with a search for lower electronic states, in the DFT code, 2 runs (224 atoms): 33 to 40 s each on one H200.", "r²SCAN relaxation, 6 runs (224 atoms): 17 to 30 s each on one H100."]}